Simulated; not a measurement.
{"formula": "BaAgBiTe3", "space_group": "P2_1/m", "property": "dielectric response", "method": {"name": "r²SCAN perturbation theory for the field, and r²SCAN+rVV10 finite displacements for the vibrations, at 0 K", "program": "dft", "known_error": "In our tests of r²SCAN on salts of Pb or Bi, without spin–orbit coupling, the static permittivity was typically 17% from the measured one and up to 68% (12 crystals), and the electronic permittivity was typically 26% too low where it was over 10 (6 crystals)."}, "notes": ["The indices and the reflectance, at normal incidence, hold well below the gap and above the vibrations, and the polarisability is by Clausius and Mossotti's relation. A single permittivity is a mean over directions, and the single index and the reflectance follow from the mean electronic permittivity. The principal indices are listed lowest first, and the birefringence is their spread.", "Tensors have x along a and y in the plane of a and b, and a Born tensor is that of the atom at its site's listed position, with a row for each direction of the field. An element's sites are numbered in the structure's order.", "The listed frequencies are harmonic, at Γ and transverse, with each degenerate set given once. Stability away from Γ wasn't calculated.", "The remaining notes are on the crystal's structure and ground state.", "The ground state's two gaps alone don't show whether spin–orbit coupling has inverted the bands.", "r²SCAN+rVV10 puts Cu's and Ag's filled d levels too high, so such a compound's gap is typically 0.6 to 1.1 eV too narrow, and can close.", "With spin–orbit coupling a gap in r²SCAN+rVV10 is usually too narrow, unless the bands are inverted, so it needn't be nearer the real one than the gap without."], "caution": "Some of these results are doubtful; see the notes after them.", "structure": {"cell": {"a": 9.26, "b": 4.551, "c": 10.009, "beta": 103.71}, "sites": [["Ag", "2e", 0.073, 0.25, 0.0804], ["Ba", "2e", 0.1878, 0.25, 0.7546], ["Bi", "2e", 0.6715, 0.25, 0.6504], ["Te", "2e", 0.1045, 0.25, 0.3783], ["Te", "2e", 0.559, 0.25, 0.3337], ["Te", "2e", 0.7554, 0.25, 0.9745]], "relaxed_in": "r²SCAN+rVV10", "starting_structure": "a calculated one from the Alexandria database"}, "values": {"static_permittivity": 28.8, "electronic_permittivity": 10.7, "ionic_permittivity": 18.1, "refractive_index": 3.27, "principal_refractive_indices": [2.947, 3.335, 3.506], "birefringence": 0.559, "reflectance_below_the_gap": 0.283, "electronic_polarisability_Å3_per_formula_unit": 37.4, "static_permittivity_tensor": [[19.9, 0, 4.4], [0, 42.9, 0], [4.4, 0, 23.7]], "electronic_permittivity_tensor": [[9.38, 0, 1.1], [0, 12.3, 0], [1.1, 0, 10.4]], "born_charges_e": [{"site": "Ag", "mean": 0.91, "tensor": [[0.75, 0, 0.35], [0, 1.13, 0], [0.49, 0, 0.86]]}, {"site": "Ba", "mean": 3.17, "tensor": [[3.36, 0, -0.57], [0, 2.81, 0], [-0.72, 0, 3.35]]}, {"site": "Bi", "mean": 5.14, "tensor": [[3.55, 0, 1.68], [0, 6.99, 0], [1.22, 0, 4.88]]}, {"site": "Te1", "mean": -3.29, "tensor": [[-3.12, 0, -0.63], [0, -4.48, 0], [-0.58, 0, -2.28]]}, {"site": "Te2", "mean": -3.19, "tensor": [[-2.97, 0, -0.26], [0, -4.04, 0], [0.02, 0, -2.58]]}, {"site": "Te3", "mean": -2.74, "tensor": [[-1.58, 0, -0.57], [0, -2.42, 0], [-0.43, 0, -4.23]]}], "infrared_active_frequencies_cm-1": [25, 40, 56, 58, 69, 83, 84, 90, 94, 101, 103, 111, 117, 120, 126], "permittivity_that_each_adds": [0.31, 0.8, 0.09, 5.71, 0.83, 1.33, 1.71, 4.0, 2.24, 0.1, 0.13, 0.03, 0.12, 0.51, 0.23], "other_optical_frequencies_cm-1": [30, 36, 42, 52, 64, 73, 74, 83, 88, 93, 93, 105, 106, 109, 117, 118, 118, 126], "highest_polar_longitudinal_frequency_cm-1": 144}, "ground_state": {"method": "r²SCAN+rVV10", "program": "dft", "energy_above_hull_meV_per_atom": 4, "magnetic_order": "none"}, "notes_on_the_results": {"notes": ["The least direct gap is only 1.06 eV in r²SCAN+rVV10, whose gaps are usually too narrow, and spin–orbit coupling is left out, so the electronic permittivity and the figures that follow from it may be far off.", "Of the 18.1 that the ions add to the mean permittivity, 5.71 comes from the vibration at 58 cm⁻¹ (kinetic energy 37% Bi, 22% Te, 21% Ba and 20% Ag), 4.00 from that at 90 cm⁻¹ (53% Te, 26% Ba and 18% Bi) and 2.24 from that at 94 cm⁻¹ (48% Te and 46% Ba). The lowest vibration that adds 0.1 or more is at 25 cm⁻¹ (49% Te, 33% Ag and 10% Ba), and adds 0.31. The polar vibrations' mean frequency, weighted by what each adds and taken over inverse squares, is 66 cm⁻¹.", "The lowest optical vibration's kinetic energy is 49% Te, 33% Ag and 10% Ba, and the highest one's 65% Te, 21% Bi and 11% Ag.", "Spin–orbit coupling more than halves the gap in r²SCAN+rVV10, so these values, which leave it out, may be far off.", "The structure's symmetry forbids piezoelectricity."]}, "run_times": {"this_property": ["r²SCAN+rVV10 finite-difference Γ-point phonons with their ground state (12 atoms, 60 k-points): 2.8 min on 16 vCPUs (AMD EPYC).", "r²SCAN DFPT permittivity and Born charges with their ground state (12 atoms, 60 k-points, 250-point k-mesh for the density and further k-points of its own for the field's response): 2.5 min on 16 vCPUs (AMD EPYC).", "Together these used 84 vCPU-minutes."]}}